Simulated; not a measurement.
{"formula": "CrAl4", "space_group": "I4/m", "property": "magnetocrystalline anisotropy and orbital moments", "method": {"name": "r²SCAN with spin–orbit coupling, in the projected form, by second variation, summed by tetrahedra", "program": "dft", "known_error": "On 20 ferromagnetic metals in our tests, given their measured structures and orders, it had the measured easy direction for 16 and the anisotropy constant within a factor of two for 10, but another order can reverse its sign. r²SCAN has no unique form for spins that can tilt. On 60 random magnets with small cells, in the DFT code but with smearing, older PAW data and coarser k-meshes, the spin–orbit part in its multicollinear form, which we trust less, differed from the projected form's by a median of 21%, and had the other sign for 6. In the projected form, second variation came within 10% of self-consistent runs for 56 of the 58 of those that had both."}, "notes": ["The anisotropy is for 0 K, and includes the dipolar energy. We haven't tested the orbital moments against measurements.", "The remaining notes are on the crystal's structure and ground state.", "r²SCAN puts the magnetic metals Cr, Fe and Co too low in energy beside many of their compounds, so one that has been made can seem unstable, most of all where that element is among its competing phases.", "r²SCAN can give a metal moments that are too large, or that the real one lacks, and can choose the wrong order."], "structure": {"cell": {"a": 6.296, "c": 3.793}, "sites": [["Cr", "2a", 0, 0, 0], ["Al", "8h", 0.2035, 0.3952, 0]], "relaxed_in": "r²SCAN", "starting_structure": "a calculated one from the Alexandria database"}, "values": {"anisotropy_constant_MJ_per_m3": 0.012, "anisotropy_energy_meV_per_magnetic_atom": 0.0054, "easy_axis": "c", "direction_is_clear_of_the_k_point_error": true, "orbital_moments_μB": {"spins along c": {"Cr": -0.004}, "spins along a": {"Cr": -0.007}}}, "ground_state": {"method": "r²SCAN", "program": "dft", "energy_above_hull_meV_per_atom": 58, "magnetic_order": "antiferromagnetic"}, "notes_on_the_results": {"notes": ["In the calculated order, spins are parallel out to 3.79 Å, and opposed in all of the Cr–Cr pairs at 4.84 Å and in none at 6.30 Å. The real crystal's pattern can be another.", "Spin–orbit coupling is added to the collinear state by second variation. In r²SCAN the spin moments within atomic spheres are Cr ±2.78, Al ±0.03 μB.", "The easy axis is c. Spins at right angles to it, along a, cost 0.0054 meV per magnetic atom more, so K = 0.0115 MJ/m³, to within about 0.0020 from the k-points and how they are summed.", "In meV per magnetic atom, the energy along a less that along c is made of −0.0196 from spin–orbit coupling in second variation with smearing, −0.0005 from removing the smearing and +0.0255 from the dipolar fields between the atoms (without a sample's shape). Half the change in each element's spin–orbit energy is Cr −0.0209, Al +0.0013. That splits what two elements cause together equally between them, and would add up to the first part if second order were exact.", "Orbital moments are means over a site's atoms, projected on orthogonalised (Löwdin) atomic orbitals, in second variation, and positive where parallel to the atom's spin.", "The dipolar part is summed over the spin density of the run without spin–orbit coupling. It leaves out each atom's field on itself, taking an atom to be all the points that lie nearest to it. With touching spheres as the atoms, it would be +0.0253 meV per magnetic atom, in place of +0.0255.", "In its projected form, r²SCAN sees the spin density only along the direction that is being tested, so a tilt of the spins away from that direction has no exchange field.", "The finest k-mesh has 2,000 points. The directions' energies are summed on it by tetrahedra, which have no smearing but converge more slowly with the k-mesh. The density, the spin and orbital moments and the elements' shares have a Gaussian smearing of 0.1 eV. The PAW data and the cutoff, of 528 eV, are the defaults of the DFT code."]}, "run_times": {"this_property": ["r²SCAN single point (10 atoms, 250 k-points, spin-polarised): 8 s on 4 vCPUs (Intel Xeon).", "NumPy and SciPy, dipolar sum over the spin density: 4 s on 4 vCPUs (Intel Xeon).", "r²SCAN single point with force-theorem magnetic anisotropy, continued from the converged state (10 atoms, 250 k-points, 2,000-point k-mesh for the non-self-consistent bands, spin-polarised): 1.7 min on 4 vCPUs (Intel Xeon).", "Together these used 7.7 vCPU-minutes."]}}